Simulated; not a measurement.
{"formula": "SrNiZn2Ga", "space_group": "P4/mmm", "property": "electric field gradients and quadrupole couplings", "method": {"name": "r²SCAN", "program": "our DFT code", "known_error": "In our tests on 74 crystals, none a known magnet or with a U, 83 quadrupole couplings lay typically 10% from the measured ones, but small ones can be far off, and in four salts with nearly degenerate d orbitals Fe's Mössbauer splittings were mostly 1.6 to 3 times too large."}, "notes": ["The gradients are for atoms at rest. Vzz is the tensor's principal value of largest size. A coupling is the size of eQVzz/h, for the isotope's tabulated quadrupole moment Q (Stone, IAEA, INDC(NDS)-0833, 2021).", "The gradient at Ni is less sure than the known error says. In our repeats of gradients over 0.3 × 10²¹ V/m² that passed our other checks, our DFT code's and VASP's sizes differed by over a quarter at 17 of 48 sites of Ni and 12 of 44 of Ir, against 4% of all others.", "The gradients are those of the magnetic state, whose order, uneven filling of the orbitals or slight distortion can give a site a gradient or an asymmetry that the structure's symmetry forbids. Where it makes a site's atoms differ, the largest is given. An NQR line leaves out the hyperfine field of that order, which would split it."], "caution": "Some of these results are doubtful; see the notes after them.", "values": {"sites": {"Sr": {"Vzz_1e21_V_per_m2": 0.64, "asymmetry": 0.0, "isotope": "87Sr", "quadrupole_coupling_size_MHz": 4.76, "highest_NQR_line_MHz": 0.793}, "Ni": {"Vzz_1e21_V_per_m2": 0.86, "asymmetry": 0.0, "isotope": "61Ni", "quadrupole_coupling_size_MHz": 3.37, "highest_NQR_line_MHz": 1.68}, "Zn": {"Vzz_1e21_V_per_m2": -10.9, "asymmetry": 0.02, "isotope": "67Zn", "quadrupole_coupling_size_MHz": 32.2, "highest_NQR_line_MHz": 9.66}, "Ga": {"Vzz_1e21_V_per_m2": -15.3, "asymmetry": 0.0, "Vzz_axis": "along c (towards a neighbouring Ni)", "isotope": "69Ga", "quadrupole_coupling_size_MHz": 63.1, "highest_NQR_line_MHz": 31.5}}}, "structure": {"cell": {"a": 4.667, "c": 4.56}, "sites": [["Sr", "1a", 0, 0, 0], ["Ni", "1d", 0.5, 0.5, 0.5], ["Zn", "2e", 0, 0.5, 0.5], ["Ga", "1c", 0.5, 0.5, 0]], "relaxed_in": "r²SCAN", "starting_structure": "a calculated one from the Alexandria database"}, "ground_state": {"method": "r²SCAN", "program": "our DFT code", "energy_above_hull_meV_per_atom": 92, "magnetic_order": "ferromagnetic", "kind_of_order_is_decided_in_this_method": false}, "notes_on_the_results": {"notes": ["By Löwdin's projections, Ga's p orbital along the axis of Vzz holds 1.01 electrons, and the two across it 0.84 each on average. These counts move charge from anions to cations, so they compare only between sites with like neighbours, and to about 0.03 electron. In our tests an imbalance of under 0.2 electron followed the gradient poorly.", "At Sr, Ni and Zn, a coarser mesh of k-points may change the gradient by up to a quarter, or by 0.04 × 10²¹ V/m² where it is small.", "The remaining notes are on the crystal's structure and ground state.", "The magnetic order is undecided, since the lowest states are too close to rank with confidence. DFT often gives a metal weak moments that the real one lacks, so this one's may not be real."]}, "run_times": {"this_property": ["Our DFT code, r²SCAN single point with electric field gradients (5 atoms, 3,888 k-points, spin-polarised): 38 s on 16 vCPUs (AMD EPYC).", "Our DFT code, r²SCAN single point with electric field gradients (5 atoms, 1,800 k-points, spin-polarised): 2.4 min on 4 vCPUs (Intel Xeon).", "Our DFT code, r²SCAN single point (5 atoms, 864 k-points, spin-polarised): 96 s on 4 vCPUs (Intel Xeon).", "Together these used 26 vCPU-minutes."]}}